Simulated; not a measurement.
{"series": "A molecule breaks one of a surface atom's bonds (the etchant: Cl₂; the proton's relay: none; the surface: Si(100)-(2×1), with one Cl on each dimer atom; the site: 1; the atom's end groups at first: Cl; the kind of bond: one to the solid; the earlier steps' gas: Cl₂)", "what_changes": "the number of earlier steps on that atom, and where an atom has unlike bonds the one that breaks", "about": "These values are gathered from the members' own records, and the series may have further members that aren't given here. A pair of members is compared in the methods that have both. The methods disagree on it if two put it in opposite orders, each by more than any stated margin, and it's otherwise too close to tell if one is within that margin. Signs are counted likewise. A percentage is null where the mean size is within the margin. Agreement between methods doesn't show that they're right.", "quantities": [{"quantity": "the adsorption energy, in eV", "methods_and_checks": [{"for": ["0, (*Si)₂(*SiCl)SiCl, bond to *Si (a back bond)", "0, (*Si)₂(*SiCl)SiCl, bond to *SiCl (a dimer bond)"], "about": "Plane-wave PAW DFT on slabs in the DFT code, with no zero-point terms. A learned potential proposed the structures, r²SCAN+rVV10 converged them, and any other method is a single point on those. Where 17 saddles from the same search were set against experiments, mostly for small molecules on silicon and metals, r²SCAN+rVV10's energy from the gas was off by 0.38 eV on average (70% of their mean size), and too low in 16. Against seven measured activation energies of eliminations from silanes, halodisilanes and germanes in the gas, r²SCAN+rVV10 with zero-point terms was off by 0.18 eV on average (8%), and missed our mark on the changes between like reactions (0.28 eV off, or about 100% of their mean size). On those molecules ωB97M-V (7%) and CCSD(T) (5%) met our marks. The highest step of one atom's removal didn't predict the measured activation energies of eight whole etches of Si and SiO₂, and missed our mark. Three of those, all by halogens or their atoms, had a stage for which no path to a stable product was found, and the other five were off by 0.8 eV on average (about 80%). RPBE has no dispersion term, so can put a state that dispersion binds, as it does a large adsorbed molecule, far too high. The methods' agreement is therefore also counted without it."}, {"for": ["1, (*Si)₂SiCl₂, bond to *Si (a back bond)"], "about": "Plane-wave PAW DFT on slabs in the DFT code, with no zero-point terms. A learned potential proposed the structures, r²SCAN+rVV10 converged them, and any other method is a single point on those. Where 17 saddles from the same search were set against experiments, mostly for small molecules on silicon and metals, r²SCAN+rVV10's energy from the gas was off by 0.38 eV on average (70% of their mean size), and too low in 16. Against seven measured activation energies of eliminations from silanes, halodisilanes and germanes in the gas, r²SCAN+rVV10 with zero-point terms was off by 0.18 eV on average (8%), and missed our mark on the changes between like reactions (0.28 eV off, or about 100% of their mean size). On those molecules ωB97M-V (7%) and CCSD(T) (5%) met our marks. The highest step of one atom's removal didn't predict the measured activation energies of eight whole etches of Si and SiO₂, and missed our mark. Three of those, all by halogens or their atoms, had a stage for which no path to a stable product was found, and the other five were off by 0.8 eV on average (about 80%). RPBE has no dispersion term, so can put a state that dispersion binds, as it does a large adsorbed molecule, far too high. The methods' agreement is therefore also counted without it. A value “on a cluster” is a hybrid's on the slab, corrected to the named method on a cluster that is cut from it, and so isn't independent of that hybrid's."}], "members": [{"member": "0, (*Si)₂(*SiCl)SiCl, bond to *Si (a back bond)", "note": "Its own record lists a doubt. A search for the etchant's first reaction there has a record of its own.", "r²SCAN+rVV10": -0.18, "HSE06-D3(BJ)": -0.19, "rev-vdW-DF2": -0.16, "RPBE": 0.12, "ωB97M-V": -0.17}, {"member": "0, (*Si)₂(*SiCl)SiCl, bond to *SiCl (a dimer bond)", "note": "Its own record lists a doubt. A search for the etchant's first reaction there has a record of its own.", "r²SCAN+rVV10": -0.18, "HSE06-D3(BJ)": -0.19, "rev-vdW-DF2": -0.16, "RPBE": 0.12, "ωB97M-V": -0.17}, {"member": "1, (*Si)₂SiCl₂, bond to *Si (a back bond)", "note": "Its own record lists a doubt. Its layer is crowded, and the value includes that strain or its relief.", "r²SCAN+rVV10": -0.22, "CCSD(T) on a cluster": -0.21, "HSE06-D3(BJ)": -0.21, "rev-vdW-DF2": -0.2, "RPBE": 0.14, "ωB97M-V": -0.21}], "agreement": {"margin": 0.03, "all methods but RPBE and CCSD(T) on a cluster": {"on_each_member's_sign": {"agree": 3, "disagree": 0}, "on_each_pair's_order": {"agree": 0, "disagree": 0, "too_close_to_tell": 3}}, "all methods": {"on_each_member's_sign": {"agree": 0, "disagree": 3}, "on_each_pair's_order": {"agree": 0, "disagree": 0, "too_close_to_tell": 3}}, "HSE06-D3(BJ) against r²SCAN+rVV10": {"on_each_member's_sign": {"agree": 3, "disagree": 0}, "on_each_pair's_order": {"agree": 0, "disagree": 0, "too_close_to_tell": 3}, "mean_difference": -0.00333, "mean_absolute_difference_as_percent_of_the_mean_size": 5.2, "mean_absolute_difference_in_changes_between_members_as_percent_of_their_mean_size": null}, "rev-vdW-DF2 against r²SCAN+rVV10": {"on_each_member's_sign": {"agree": 3, "disagree": 0}, "on_each_pair's_order": {"agree": 2, "disagree": 0, "too_close_to_tell": 1}, "mean_difference": 0.02, "mean_absolute_difference_as_percent_of_the_mean_size": 10.3, "mean_absolute_difference_in_changes_between_members_as_percent_of_their_mean_size": null}, "ωB97M-V against r²SCAN+rVV10": {"on_each_member's_sign": {"agree": 3, "disagree": 0}, "on_each_pair's_order": {"agree": 2, "disagree": 0, "too_close_to_tell": 1}, "mean_difference": 0.01, "mean_absolute_difference_as_percent_of_the_mean_size": 5.2, "mean_absolute_difference_in_changes_between_members_as_percent_of_their_mean_size": null}, "RPBE against r²SCAN+rVV10": {"on_each_member's_sign": {"agree": 0, "disagree": 3}, "on_each_pair's_order": {"agree": 0, "disagree": 0, "too_close_to_tell": 3}, "mean_difference": 0.32, "mean_absolute_difference_as_percent_of_the_mean_size": 165.5, "mean_absolute_difference_in_changes_between_members_as_percent_of_their_mean_size": null}}}, {"quantity": "the reaction energy, in eV", "methods_and_checks": [{"for": ["0, (*Si)₂(*SiCl)SiCl, bond to *Si (a back bond)", "0, (*Si)₂(*SiCl)SiCl, bond to *SiCl (a dimer bond)", "2, (*Si)SiCl₃, bond to *Si (a back bond)"], "about": "Plane-wave PAW DFT on slabs in the DFT code, with no zero-point terms. A learned potential proposed the structures, r²SCAN+rVV10 converged them, and any other method is a single point on those. Where 17 saddles from the same search were set against experiments, mostly for small molecules on silicon and metals, r²SCAN+rVV10's energy from the gas was off by 0.38 eV on average (70% of their mean size), and too low in 16. Against seven measured activation energies of eliminations from silanes, halodisilanes and germanes in the gas, r²SCAN+rVV10 with zero-point terms was off by 0.18 eV on average (8%), and missed our mark on the changes between like reactions (0.28 eV off, or about 100% of their mean size). On those molecules ωB97M-V (7%) and CCSD(T) (5%) met our marks. The highest step of one atom's removal didn't predict the measured activation energies of eight whole etches of Si and SiO₂, and missed our mark. Three of those, all by halogens or their atoms, had a stage for which no path to a stable product was found, and the other five were off by 0.8 eV on average (about 80%). RPBE has no dispersion term, so can put a state that dispersion binds, as it does a large adsorbed molecule, far too high. The methods' agreement is therefore also counted without it."}, {"for": ["1, (*Si)₂SiCl₂, bond to *Si (a back bond)"], "about": "Plane-wave PAW DFT on slabs in the DFT code, with no zero-point terms. A learned potential proposed the structures, r²SCAN+rVV10 converged them, and any other method is a single point on those. Where 17 saddles from the same search were set against experiments, mostly for small molecules on silicon and metals, r²SCAN+rVV10's energy from the gas was off by 0.38 eV on average (70% of their mean size), and too low in 16. Against seven measured activation energies of eliminations from silanes, halodisilanes and germanes in the gas, r²SCAN+rVV10 with zero-point terms was off by 0.18 eV on average (8%), and missed our mark on the changes between like reactions (0.28 eV off, or about 100% of their mean size). On those molecules ωB97M-V (7%) and CCSD(T) (5%) met our marks. The highest step of one atom's removal didn't predict the measured activation energies of eight whole etches of Si and SiO₂, and missed our mark. Three of those, all by halogens or their atoms, had a stage for which no path to a stable product was found, and the other five were off by 0.8 eV on average (about 80%). RPBE has no dispersion term, so can put a state that dispersion binds, as it does a large adsorbed molecule, far too high. The methods' agreement is therefore also counted without it. A value “on a cluster” is a hybrid's on the slab, corrected to the named method on a cluster that is cut from it, and so isn't independent of that hybrid's."}], "members": [{"member": "0, (*Si)₂(*SiCl)SiCl, bond to *Si (a back bond)", "note": "Its own record lists a doubt. A search for the etchant's first reaction there has a record of its own.", "r²SCAN+rVV10": -1.58, "HSE06-D3(BJ)": -1.46, "rev-vdW-DF2": -1.42, "RPBE": -0.05, "ωB97M-V": -1.74}, {"member": "0, (*Si)₂(*SiCl)SiCl, bond to *SiCl (a dimer bond)", "note": "Its own record lists a doubt. A search for the etchant's first reaction there has a record of its own.", "r²SCAN+rVV10": -1.62, "HSE06-D3(BJ)": -1.54, "rev-vdW-DF2": -1.43, "RPBE": 0.04, "ωB97M-V": -1.82}, {"member": "1, (*Si)₂SiCl₂, bond to *Si (a back bond)", "note": "Its own record lists a doubt. Its layer is crowded, and the value includes that strain or its relief.", "r²SCAN+rVV10": -2.76, "CCSD(T) on a cluster": -2.76, "HSE06-D3(BJ)": -2.64, "rev-vdW-DF2": -2.48, "RPBE": -1.48, "ωB97M-V": -2.9}, {"member": "2, (*Si)SiCl₃, bond to *Si (a back bond)", "note": "Its own record lists a doubt. A search for the etchant's first reaction there has a record of its own. Earlier steps left its group in a pit, and the value includes the relief of any strain there. Its layer is crowded, and the value includes that strain or its relief.", "r²SCAN+rVV10": -4.52, "HSE06-D3(BJ)": -4.21, "rev-vdW-DF2": -4.13, "RPBE": -5.25, "ωB97M-V": -4.33}], "agreement": {"margin": 0.03, "all methods but RPBE and CCSD(T) on a cluster": {"on_each_member's_sign": {"agree": 4, "disagree": 0}, "on_each_pair's_order": {"agree": 5, "disagree": 0, "too_close_to_tell": 1}}, "all methods": {"on_each_member's_sign": {"agree": 3, "disagree": 1}, "on_each_pair's_order": {"agree": 5, "disagree": 1}}, "HSE06-D3(BJ) against r²SCAN+rVV10": {"on_each_member's_sign": {"agree": 4, "disagree": 0}, "on_each_pair's_order": {"agree": 6, "disagree": 0}, "mean_difference": 0.157, "mean_absolute_difference_as_percent_of_the_mean_size": 6.0, "mean_absolute_difference_in_changes_between_members_as_percent_of_their_mean_size": 6.9}, "rev-vdW-DF2 against r²SCAN+rVV10": {"on_each_member's_sign": {"agree": 4, "disagree": 0}, "on_each_pair's_order": {"agree": 5, "disagree": 0, "too_close_to_tell": 1}, "mean_difference": 0.255, "mean_absolute_difference_as_percent_of_the_mean_size": 9.7, "mean_absolute_difference_in_changes_between_members_as_percent_of_their_mean_size": 7.8}, "ωB97M-V against r²SCAN+rVV10": {"on_each_member's_sign": {"agree": 4, "disagree": 0}, "on_each_pair's_order": {"agree": 6, "disagree": 0}, "mean_difference": -0.0775, "mean_absolute_difference_as_percent_of_the_mean_size": 6.6, "mean_absolute_difference_in_changes_between_members_as_percent_of_their_mean_size": 11.9}, "RPBE against r²SCAN+rVV10": {"on_each_member's_sign": {"agree": 3, "disagree": 1}, "on_each_pair's_order": {"agree": 5, "disagree": 1}, "mean_difference": 0.935, "mean_absolute_difference_as_percent_of_the_mean_size": 49.6, "mean_absolute_difference_in_changes_between_members_as_percent_of_their_mean_size": 74.5}}}]}